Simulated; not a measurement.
{"formula": "LiAsTeO6", "space_group": "P-31c", "property": "relaxed structure and formation energy", "method": {"name": "r²SCAN", "program": "dft", "known_error": "On oxides and halides in our tests, it missed measured formation enthalpies by 0.07 eV per atom and volumes by 1% on average. Its competing phases and elements may have used any of our builds. Put on one zero, their energies agreed within 0.13 meV per atom in nine of ten, but about one magnetic run in fifty ended in another state."}, "notes": ["A learned potential took the relaxation's first steps, and DFT finished it. No distortion of lower symmetry was looked for, except any that an order of spins or orbitals brings, so the crystal may be unstable against one.", "The values with spin–orbit coupling rest on a further run, with no atom moved. All the others leave it out.", "The hull is built from a list of measured and predicted phases of these elements, in the same method. Most of those were relaxed by a learned potential and then loosely by DFT, which in a few left the potential's cell as it was.", "Our list of phases has no other structure of this formula, so none was compared.", "The gap in r²SCAN is typically 20 to 30% too narrow, by our tests."], "values": {"formation_energy_eV_per_atom": -1.374, "energy_above_hull_meV_per_atom": 0, "cohesive_energy_eV_per_atom": 4.01, "band_gap_eV": 3.49, "gap_is_direct": false, "least_direct_gap_eV": 3.68, "density_g_per_cm3": 5.05, "volume_Å3_per_atom": 11.15, "magnetic_order": "none", "formation_energy_with_spin_orbit_eV_per_atom": -1.366, "band_gap_with_spin_orbit_eV": 3.49, "least_direct_gap_with_spin_orbit_eV": 3.68, "dimensions_of_bonding": 3, "is_polar": false, "nearest_neighbours_Å": {"As–O": 1.84, "Te–O": 1.93, "Li–O": 2.25}, "neighbours": {"Li": "6 O at 2.25 Å [LiO₆ octahedron]", "As": "6 O at 1.84 Å [AsO₆ octahedron, angles 84 to 94°]", "Te": "6 O at 1.93 Å [TeO₆ octahedron, angles 79 to 94°]", "O": "1 As at 1.84 Å, 1 Te at 1.93 Å (As–O–Te 99°) and 1 Li at 2.25 Å"}, "lowest_mixture_of_other_formulas": [{"formula": "LiAsO3", "space_group": "R-3", "share_of_atoms": 0.556, "formation_energy_eV_per_atom": -1.716, "structure_is_from": "the Materials Project"}, {"formula": "TeO3", "space_group": "R-3c", "share_of_atoms": 0.444, "formation_energy_eV_per_atom": -0.932, "structure_is_from": "the Materials Project"}], "energy_above_that_mixture_meV_per_atom": -7}, "structure": {"cell": {"a": 4.957, "c": 9.433}, "sites": [["Li", "2b", 0, 0, 0], ["As", "2c", "1/3", "2/3", 0.25], ["Te", "2d", "2/3", "1/3", 0.25], ["O", "12i", 0.0137, 0.3744, 0.1395]], "relaxed_in": "r²SCAN", "before_relaxation": {"source": "a calculated one from the Alexandria database", "space_group": "P-31c", "cell": {"a": 5.03, "c": 9.666}, "sites": [["Li", "2b", 0, 0, 0], ["As", "2c", "1/3", "2/3", 0.25], ["Te", "2d", "2/3", "1/3", 0.25], ["O", "12i", 0.0129, 0.3751, 0.1398]]}}, "notes_on_the_results": {"notes": ["Through its 6 O, Li shares corners with 6 As and 6 Te. Through its 6 O, As shares edges with 3 Te, and corners with 6 Li. Through its 6 O, Te shares edges with 3 As, and corners with 6 Li.", "The formation energy is relative to bcc Li, black As (not its usual form), trigonal Te and O₂ molecules.", "The relaxed crystal is itself among the listed phases, one from Alexandria.", "No moments survive from a start with parallel spins.", "The band gap is indirect, from a point near k = (0.67, −0.33, 0.42) to Γ. The least direct gap lies at Γ. Here k is in the reciprocal axes of the conventional cell."]}, "run_times": {"relaxation_and_ground_state": ["The learned potential PET-MAD, first guess at the structure, which DFT may not use (18 atoms): 9 s on 4 vCPUs (AMD EPYC).", "r²SCAN single point, 3 runs (18 atoms): from 3 s (48 k-points) to 10 s (75 k-points, spin-polarised) on 4 vCPUs, summing to 22 s.", "r²SCAN relaxation (18 atoms, 75 k-points, 6 steps): 7 s on 4 vCPUs (Intel Xeon 6975P-C).", "r²SCAN single point with band energies, 2 runs (18 atoms, 75 k-points): 4 s (bands at 10 k-points) and 8 s (bands at 55 k-points) on 4 vCPUs.", "r²SCAN+SOC single point with band energies (18 atoms, 48 k-points, bands at 11 k-points): 25 s on 4 vCPUs (Intel Xeon 6975P-C).", "Together these used 5.0 vCPU-minutes."]}}